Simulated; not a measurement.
{"formula": "DyFeC2", "space_group": "Amm2", "property": "orbital make-up of the electronic states", "method": {"name": "r²SCAN, with Löwdin's projections of the states", "program": "our DFT code", "known_error": "In our tests on 61 crystals, our DFT code and VASP agreed within 0.05 eV on a centre and 1 point on a share nine times in ten, but another choice of orbitals often changes a share by 10 to 60% of itself, and typically moves a centre by 0.1 eV, or by 0.3 for an early metal's d and 0.7 for a metal's p."}, "notes": ["Our DFT code projects the states on free atoms' orbitals, made orthogonal by Löwdin's method, and our own script averages over energy, so counts and shares are approximate.", "A shell's centre is the mean energy of the middle 80% of its filled states, over all its element's atoms, and its marks are the means around their 10% and 90% points. Its count includes its share of the bonds, so a formally empty shell has one too.", "Energies are from the Fermi level, and states are counted down to −12 eV, or −17 for Dy 5d and C 2p. A shell may have gaps between its marks, so its centre is a mean and needn't be a level. Weight in a distant band can pull a mark far out, and the centre too.", "Densities of states are of both spins, and are converged to about 5%, except beside narrow peaks and in dips. Those at the Fermi level are averaged over about 0.1 eV, so beside a steep edge they take in its tail.", "The rest of the states lies in shells that aren't named, such as most elements' outer s, or in no orbital, as between the atoms. Most metals' empty p shells aren't projected on, so their neighbours' counts and shares take in part of that weight.", "The d shell of Dy is wide enough to take in part of the neighbours' states, so its weight in the filled states and at the Fermi level can be too high.", "The remaining notes are on the crystal's structure and ground state.", "Dy is calculated as trivalent, with its 4f electrons held in the core, so their moment and levels are left out. Its PAW file is pslibrary's, regenerated with an added f projector that was set by agreement with VASP.", "r²SCAN puts the magnetic metals Cr, Fe and Co too low in energy beside many of their compounds, so one that has been made can seem unstable, most of all where that element is among its competing phases.", "r²SCAN can give a metal moments that are too large, or that the real one lacks, and can choose the wrong order."], "caution": "The crystal's structure or ground state is in some doubt; see the notes after the results.", "structure": {"cell": {"a": 3.71, "b": 4.517, "c": 5.89}, "sites": [["Dy", "2a", 0, 0, 0], ["Fe", "2b", 0.5, 0, 0.406], ["C", "4e", 0.5, 0.1562, 0.7165]], "relaxed_in": "r²SCAN", "starting_structure": "a calculated one from the Materials Project"}, "values": {"filled_shells": {"Dy 5d": {"electrons_per_atom": 2.0, "centre_eV": -3.64, "lower_mark_eV": -10.4, "upper_mark_eV": -0.7}, "Fe 3d": {"electrons_per_atom": 6.6, "centre_eV": -2.56, "lower_mark_eV": -5.8, "upper_mark_eV": -0.7}, "C 2p": {"electrons_per_atom": 3.3, "centre_eV": -5.06, "lower_mark_eV": -9.8, "upper_mark_eV": -1.7}}, "states_at_the_fermi_level_per_eV_per_atom": 0.14, "mean_states_per_eV_per_atom_in_ranges_from_the_fermi_level": {"−1.5 to 0 eV": 0.55, "−0.3 to 0 eV": 0.28, "0 to 0.3 eV": 0.15, "0 to 1.5 eV": 0.39}, "shares_at_the_fermi_level_percent": {"Fe 3d": 58, "Dy 5d": 21, "C 2p": 16, "the rest": 5}, "states_at_the_fermi_level_per_eV_per_atom_of_its_element": {"Dy 5d": 0.12, "Fe 3d": 0.33, "C 2p": 0.046}}, "ground_state": {"method": "r²SCAN", "program": "our DFT code", "energy_above_hull_meV_per_atom": 20, "magnetic_order_without_4f_moments": "antiferromagnetic"}, "notes_on_the_results": {"notes": ["Within 1.5 eV of the Fermi level the density of states, per eV and atom and averaged over about 0.1 eV, is highest (0.84) at −0.95 eV. It stays above half of that from −1.73 to −0.38 eV, which reaches beyond those 1.5 eV. Within 1.5 eV of the Fermi level it is lowest (0.11) at +0.10 eV.", "The remaining notes are on the crystal's structure and ground state.", "In its magnetic order, a distortion strains the crystal by up to 1.0% and shifts atoms by up to 0.02 Å, which is averaged out in the structure that is given."]}, "run_times": {"this_property": ["Our DFT code, r²SCAN single point with density of states (8 atoms, 490 k-points, 3,042-point k-mesh for the density of states, spin-polarised): 1.8 min on 16 vCPUs (AMD EPYC)."]}}